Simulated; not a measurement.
{"formula": "SrPt2In7", "space_group": "I4/mmm", "property": "electric field gradients and quadrupole couplings", "method": {"name": "r²SCAN", "program": "dft", "known_error": "These runs use's own PAW data, which differ from the ground state's."}, "notes": ["The gradients are for atoms at rest. Vzz is the tensor's principal value of largest size. A coupling is the size of eQVzz/h, for the isotope's tabulated quadrupole moment Q (Stone, IAEA, INDC(NDS)-0833, 2021). A site's number counts its element's sites in the structure's order.", "Spin–orbit coupling is left out, which can move the gradients at and beside Pt and In. In our tests it moved some heavy elements' by next to nothing, and Bi's in Bi₂Se₃ by over half.", "At Sr, In1 and In3, a coarser mesh of k-points may change the gradient by up to a quarter, or by 0.04 × 10²¹ V/m² where it is small.", "We haven't compared a gradient at Pt with measurement, so the known error doesn't cover it."], "caution": "Some of these results are doubtful; see the notes after them.", "structure": {"cell": {"a": 4.599, "c": 23.272}, "sites": [["Sr", "2a", 0, 0, 0], ["Pt", "4e", 0, 0, 0.3166], ["In", "2b", 0, 0, 0.5], ["In", "4d", 0, 0.5, 0.25], ["In", "8g", 0, 0.5, 0.1133]], "relaxed_in": "r²SCAN", "starting_structure": "a calculated one from the Alexandria database"}, "values": {"sites": {"Sr": {"Vzz_1e21_V_per_m2": 0.57, "asymmetry": 0.0, "isotope": "87Sr", "quadrupole_coupling_size_MHz": 4.17, "highest_NQR_line_MHz": 0.696}, "Pt": {"Vzz_1e21_V_per_m2": 2.95, "asymmetry": 0.0, "Vzz_axis": "along c"}, "In1": {"Vzz_1e21_V_per_m2": 12.4, "asymmetry": 0.0, "isotope": "115In", "quadrupole_coupling_size_MHz": 231, "highest_NQR_line_MHz": 38.5}, "In2": {"Vzz_1e21_V_per_m2": null}, "In3": {"Vzz_1e21_V_per_m2": 10.5, "asymmetry": 0.19, "isotope": "115In", "quadrupole_coupling_size_MHz": 197, "highest_NQR_line_MHz": 32.7}}}, "ground_state": {"method": "r²SCAN", "program": "dft", "energy_above_hull_meV_per_atom": 102, "magnetic_order": "none"}, "notes_on_the_results": {"notes": ["In 10²¹ V/m², Vzz comes out as −0.44 (asymmetry 0.00) at In2. That isn't given as a value, since it changes much with the k-points.", "At Pt, a coarser mesh of k-points changes the gradient by 8%.", "By Löwdin's projections in the DFT code, Pt's d orbitals hold 9.12 electrons, and dxy + dx²−y² − (dxz + dyz)/2 − dz² is −0.03, with z along the axis of Vzz. These counts move charge from anions to cations, so they compare only between sites with like neighbours, and to about 0.03 electron. A positive imbalance makes Vzz more positive, but uneven p orbitals, which aren't counted, often outweigh it.", "The gradient at Pt is what is left of large parts that cancel."]}, "run_times": {"this_property": ["r²SCAN single point with electric field gradients (10 atoms, 1,944 k-points): 1.9 min on 4 vCPUs (Intel Xeon).", "r²SCAN single point with electric field gradients on a coarser k-mesh as a check (10 atoms, 800 k-points): 40 s on 4 vCPUs (Intel Xeon).", "r²SCAN single point (10 atoms, 512 k-points): 25 s on 4 vCPUs (AMD EPYC).", "Together these used 12 vCPU-minutes."]}}